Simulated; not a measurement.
{"formula": "OsOCl4", "space_group": "I4/m", "property": "band gap", "method": {"name": "HSE06, without phonons or spin–orbit coupling", "program": "dft", "known_error": "In our tests HSE06 left no gap in two magnets that are measured to have one of about 1 eV or more."}, "notes": ["The calculation keeps the crystal's symmetry, so it could miss a gap that needs orbitals or charges to order, or atoms to pair.", "Spin–orbit coupling, which is left out, can open a gap in a partly filled 4d or 5d shell.", "An atomic sphere holds only a third to three quarters of a 4d or 5d ion's spin.", "The remaining notes are on the crystal's structure and ground state.", "Without a U, r²SCAN+rVV10 can turn an insulating oxide or halide with moments into a metal.", "The magnetic orders were compared without spin–orbit coupling, which is strong on Os, and can change which is lowest.", "r²SCAN+rVV10 can give a metal moments that are too large, or that the real one lacks, and can choose the wrong order."], "structure": {"cell": {"a": 8.405, "c": 3.668}, "sites": [["Os", "2a", 0, 0, 0], ["O", "2b", 0, 0, 0.5], ["Cl", "8h", 0.0703, 0.2638, 0]], "relaxed_in": "r²SCAN+rVV10", "starting_structure": "a guess, made by putting other elements into another crystal's structure, and relaxing or resizing it with learned potentials"}, "values": {"band_gap_eV": 0.0, "sizes_of_the_largest_moments_within_atomic_spheres_μB": {"Os": 0.68, "Cl": 0.14}}, "ground_state": {"method": "r²SCAN+rVV10", "program": "dft", "energy_above_hull_meV_per_atom": 0, "band_gap_eV": 0.0, "band_gap_with_spin_orbit_eV": 0.0, "magnetic_order": "antiferromagnetic"}, "notes_on_the_results": {"notes": ["The remaining notes are on the crystal's structure and ground state.", "Spin–orbit coupling takes the ground state's density of states at the Fermi level from 0.11 to 0.16 per eV per atom."]}, "run_times": {"this_property": ["HSE06 single point with band energies, 2 runs (12 atoms, 64 k-points, bands at 5 k-points, spin-polarised): 2.3 to 3.7 min each on 16 vCPUs.", "PBEsol+U single point, 2 runs (12 atoms, 12 k-points, spin-polarised): 8 to 11 s each on 4 vCPUs (Intel Xeon).", "PBEsol+U search for the lowest filling of the orbitals (12 atoms, 12 k-points, spin-polarised, light settings): 9 s on 4 vCPUs (Intel Xeon).", "Together these used 98 vCPU-minutes."]}}